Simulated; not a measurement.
{"film": "amorphous Nb₂O₅", "guest": "Sb", "method": "Plane-wave PAW DFT in our DFT code, at Γ, in fixed periodic cells with one added atom of the guest. Many starts were proposed by a learned potential, and r²SCAN found every structure here, with a cutoff of 330 eV, coarse grids and a held total spin. Energies are single points at those structures, with a free spin and the program's search for lower electronic states, in r²SCAN, r²SCAN+rVV10 and PBEsol at 570 eV, and in HSE06 and DD-PBE0 at 510 eV. (The cutoffs are smooth, and the program's warnings quote their upper ends, 10% higher.) Another method may prefer another site, spin or path than r²SCAN's. DD-PBE0 is PBE0 with 1/ε∞ of exact exchange, here 0.21. A full shell with a wide gap was tested for a magnetic state only in r²SCAN. There is no spin–orbit coupling, and no thermal or zero-point term. A cell's highest filled and lowest empty Kohn–Sham levels are given where they lie at the guest, shifted for its images, which can put them outside the gap.", "cells": "The film is modelled by 6 periodic cells, with no surface, which were chosen from 8 for a low energy and a wide gap. First the learned potential PET-MAD-S 1.6 quenched them from the melt at a median rate of about 60 K/ps, with springs to keep hot anions from pairing. r²SCAN, in an earlier build of our DFT code, then aged each by keeping whichever of over 100 local disturbances lowered it, and r²SCAN+rVV10 relaxed it to zero stress. This record uses 2 of them.", "check_against_measurements": "We found no measured energy of solution or charge level to check these against. Ten ions' bonds in silica, two silicate glasses and As₂Se₃ were a mean of 3.7% from those in X-ray absorption, and mostly too long, which missed our mark of 3%. The measured ions have compensating charges nearby, which these lack, and six are in a glass of another composition.", "known_errors": "Cells scatter by a median 0.14 eV, and in 10 trials another seed's first search moved the stablest energy by a mean of 0.15 eV (each about 6% of a typical one), and at worst by 0.65 eV. In cells four times as large, 9 energies at charge +1 moved by a mean of 0.02 eV (about 1%), 16 at +2 by 0.10 eV (2%), and 10 at higher charges by 0.25 eV (5%), and at worst by 0.53 eV. About a tenth of charged sites have a potential that is centred away from the guest, and can be further off. VASP's r²SCAN, at the same structures, differed from 21 energies of solution by a mean of 0.04 eV (1.5%). A search twice as hard found a site over 0.1 eV lower for 16 of 81 charges, and ended that much higher for 3. Real films have rarer and deeper sites, and other defects, than a few small cells do, and their density may differ.", "film_alone": {"atoms_in_a_cell": {"Nb": 30, "O": 75}, "density_g_per_cm3": 4.68, "r²SCAN_permittivity_at_Γ_as_a_median_of_three_cells": {"static": 28.26, "optical": 4.8}, "gap_at_Γ_eV": {"r²SCAN": 3.12, "r²SCAN+rVV10": 3.12, "PBEsol": 2.72, "HSE06": 4.12, "DD-PBE0": 4.53}}, "definitions": "An energy of solution is that of moving one atom from its own crystal (rhombohedral Sb, relaxed in each semilocal method on a dense mesh), or from the vacuum, to the lowest site found in a cell. Any electrons go to or from the middle of that method's gap. A real contact sets another Fermi level, and each eV higher adds the charge × 1 eV, so a negative energy needn't mean that the metal dissolves. A charge is the whole cell's, and needn't be the guest's oxidation state. Its images are corrected by Kumagai and Oba's scheme. Charges from −1 to +5 were tried. A learned potential relaxed over 100 starts in a cell, in its voids and its bonds, and at each charge r²SCAN relaxed the lowest few and some others. In cell 1 r²SCAN also started from low sites found there for Ir, Au and Mo. In cell 2 r²SCAN also started from low sites found there for Fe, Ga and Ru. The guest replaces no atom, so a slow reaction with the film could end lower. A charge has values only if r²SCAN leaves no loose electron, hole or spin in the film in at least half of the cells, though the film's own bonds may take up or give a pair of electrons. A level under 0 or over the gap lies in a band. Two of the film's atoms count as bonded up to 0.33 Å over their covalent radii's sum, unless both are Si, Ge, B or P and they share two or more N, O or C neighbours. A bond is listed as broken or made only if their distance also changes by over 0.5 Å, and a metal's contacts with metals, Si or Ge aren't listed.", "stablest_charge_at_mid-gap": {"r²SCAN": "+3", "r²SCAN+rVV10": "+3", "PBEsol": "+3", "HSE06": "+5"}, "references'_moments_μB": {"the_free_atom": 3.0}, "mean_charge_levels_over_the_valence_edge_eV": {"r²SCAN": {"+5/+3": 1.44, "+3/+1": 2.7}, "r²SCAN+rVV10": {"+5/+3": 1.43, "+3/+1": 2.69}, "PBEsol": {"+5/+3": 1.16, "+3/+1": 2.28}, "HSE06": {"+5/+3": 2.12, "+3/+1": 3.33}, "DD-PBE0": {"+5/+3": 2.27, "+3/+1": 3.51}}, "methods_agree_on": {"the_stablest_charge": false, "the_sign_from_its_crystal": true, "the_sign_from_the_free_atom": true}, "by_charge": {"+1": {"mean_from_its_crystal_eV": {"r²SCAN": -0.03, "r²SCAN+rVV10": -0.28, "PBEsol": -0.22}, "mean_from_the_free_atom_eV": {"r²SCAN": -2.57, "r²SCAN+rVV10": -3.07, "PBEsol": -3.32, "HSE06": -2.64, "DD-PBE0": -2.61}, "r²SCAN_lowest_sites": {"cell 1": {"from_its_crystal_eV": -0.14, "charge_correction_in_that_eV": 0.06, "film's_bonds_changed": "none", "neighbours_Å": "O 2.02, O 2.03", "guest's_Bader_charge_e": 1.27, "cell's_moment_μB": 0}, "cell 2": {"charge_correction_in_that_eV": 0.09, "film's_bonds_changed": {"broken": {"Nb–O": 3}, "made": {"Nb–O": 5}}, "neighbours_Å": "O 1.95, O 2.08, O 2.08, O 2.53, O 2.64", "guest's_Bader_charge_e": 2.06, "cell's_moment_μB": 0}}}, "+4": {"mean_from_its_crystal_eV": {"r²SCAN": -0.88, "r²SCAN+rVV10": -1.1, "PBEsol": -0.63}, "mean_from_the_free_atom_eV": {"r²SCAN": -3.42, "r²SCAN+rVV10": -3.89, "PBEsol": -3.73, "HSE06": -3.93, "DD-PBE0": -3.8}, "r²SCAN_lowest_sites": {"cell 1": {"from_its_crystal_eV": -1.19, "charge_correction_in_that_eV": 0.7, "film's_bonds_changed": {"broken": {"Nb–O": 4}}, "guest's_Bader_charge_e": 2.41, "cell's_moment_μB": 1.0, "guest's_Hirshfeld_moment_μB": 0.36, "highest_filled_level": {"over_the_film's_valence_edge_eV": 0.36, "share_on_the_guest": 0.3}, "lowest_empty_level": {"over_the_film's_valence_edge_eV": 1.31, "share_on_the_guest": 0.32}, "atoms_within_3.6_Å_of_the_guest_xyz": "O 1.28 -1.06 -1.00; O 0.19 0.27 1.99; O 1.17 1.59 -0.61; O -0.74 -1.81 0.99; O -2.17 0.57 0.92; O -0.51 2.73 1.40; Nb -1.53 -0.93 2.58; O -0.18 0.86 -3.08; O -1.13 2.83 -1.40; Nb 0.54 2.42 -2.32; O -0.38 -3.04 -1.49"}, "cell 2": {"charge_correction_in_that_eV": 0.81, "film's_bonds_changed": {"broken": {"Nb–O": 6}, "made": {"Nb–O": 4}}, "guest's_Bader_charge_e": 2.49, "cell's_moment_μB": 1.0, "guest's_Hirshfeld_moment_μB": 0.31, "highest_filled_level": {"over_the_film's_valence_edge_eV": 0.42, "share_on_the_guest": 0.27}, "lowest_empty_level": {"over_the_film's_valence_edge_eV": 1.06, "share_on_the_guest": 0.28}, "atoms_within_3.6_Å_of_the_guest_xyz": "O -1.06 0.20 1.65; O 1.35 -0.82 1.22; O 0.91 1.78 0.69; O -1.16 -1.92 -0.10; O -1.42 0.03 -1.82; O 0.84 1.33 -1.92; O 0.79 -1.95 -1.87; Nb -1.02 -2.18 -2.17; Nb 0.59 -0.74 3.17; Nb 1.68 2.74 -0.94; O -0.46 -2.27 2.60; Nb -0.61 1.26 -3.29; O 1.22 1.07 3.19"}}}, "+5": {"mean_from_its_crystal_eV": {"r²SCAN+rVV10": -2.29, "PBEsol": -1.65}, "mean_from_the_free_atom_eV": {"r²SCAN": -4.6, "r²SCAN+rVV10": -5.08, "PBEsol": -4.75, "HSE06": -5.29, "DD-PBE0": -5.1}, "r²SCAN_lowest_sites": {"cell 1": {"from_its_crystal_eV": -2.0, "charge_correction_in_that_eV": 0.76, "film's_bonds_changed": {"broken": {"Nb–O": 5}, "made": {"Nb–O": 6}}, "neighbours_Å": "O 1.89, O 1.90, O 1.98, O 2.02, O 2.08, O 2.25", "guest's_Bader_charge_e": 3.08, "cell's_moment_μB": 0, "atoms_within_3.6_Å_of_the_guest_xyz": "O 0.10 1.86 0.32; O 0.97 -0.76 1.44; O -1.85 -0.39 0.59; O 1.67 0.05 -1.14; O -0.66 -1.48 -1.30; O -0.59 1.02 -1.92; Nb 0.44 -0.16 -3.07; Nb -0.33 2.93 -1.28; Nb -2.66 -1.75 -0.91"}, "cell 2": {"charge_correction_in_that_eV": 0.61, "film's_bonds_changed": {"broken": {"Nb–O": 9}, "made": {"Nb–O": 8}}, "guest's_Bader_charge_e": 3.11, "cell's_moment_μB": 0, "atoms_within_3.6_Å_of_the_guest_xyz": "O -0.30 1.72 0.70; O 1.60 0.57 -0.93; O -1.26 -0.90 1.18; O -0.20 -1.88 -0.76; O 1.52 -0.62 1.28; O -1.37 0.26 -1.60; Nb -1.67 -1.51 -2.19; Nb -1.24 -2.82 0.82; Nb 3.20 0.39 0.10"}}}}, "charges_with_no_value": {"−1": "In r²SCAN an electron lies in the film, away from the guest, in most or all of the cells.", "0": "In r²SCAN an electron lies in the film, away from the guest, in most or all of the cells.", "+2": "In r²SCAN an electron lies in the film, away from the guest, in most or all of the cells."}, "doubts": ["Some of these results are doubtful; see the notes after them."], "notes_on_the_results": {"doubts": ["At charge +1 in cell 2, in r²SCAN, r²SCAN+rVV10, PBEsol and HSE06, an electron lies in the film, away from the guest.", "At charge +1 in cell 2, the film ends 0.67 eV lower in r²SCAN once the guest is taken out again, and that gain isn't counted.", "At charge +3 in cell 2, a site that was lower only by the film's own settling was passed over.", "At charge +4 in cell 2, the film ends 0.67 eV lower in r²SCAN once the guest is taken out again, and that gain isn't counted."]}, "run_times": ["the guest's starting places, by geometry alone, 2 runs: 5 to 7 s each on 4 vCPUs (AMD EPYC, AMD EPYC 9755).", "relaxations with a learned potential, and not DFT, 28 runs (106 atoms): 7 to 24 s each on one shared H100.", "relaxations at each charge, in r²SCAN at the searches' cutoff, in our DFT code (106 atoms): 161 s on one H200.", "relaxations at each charge, in r²SCAN at the searches' cutoff, in our DFT code, 9 runs (106 atoms): 244 to 909 s each on 4 vCPUs (AMD EPYC 9755).", "relaxations of the film with the guest taken out, in r²SCAN at the searches' cutoff, in our DFT code, 6 runs (105 atoms): 107 to 706 s each on 4 vCPUs (AMD EPYC 9755).", "single points in r²SCAN, with the search for lower states, in our DFT code, 5 runs (105 atoms): 114 to 349 s each on 8 vCPUs (AMD EPYC 9755).", "single points in r²SCAN, then r²SCAN+rVV10, then PBEsol, with the search for lower states, in our DFT code, 10 runs (105 to 106 atoms): 90 to 515 s each on 8 vCPUs (AMD EPYC, AMD EPYC 9755, Intel Xeon).", "single points in HSE06, then DD-PBE0, with the search for lower states, in our DFT code, 2 runs (105 atoms): 14 to 19 s each on one H200.", "single points in HSE06, then DD-PBE0, with the search for lower states, in our DFT code, 7 runs (106 atoms): 15 to 60 s each on one H100.", "relaxations at each charge, in r²SCAN at the searches' cutoff, in our DFT code (106 atoms): 140 s on one H100.", "single points in HSE06, then DD-PBE0, with the search for lower states, in our DFT code (106 atoms): 292 s on 16 vCPUs (AMD EPYC 9755).", "the free atom in r²SCAN, in our DFT code (1 atoms): 38 s on 8 vCPUs (AMD EPYC).", "the free atom in r²SCAN+rVV10, in our DFT code (1 atoms): 64 s on 8 vCPUs (AMD EPYC).", "the free atom in PBEsol, in our DFT code (1 atoms): 25 s on 8 vCPUs (AMD EPYC).", "the free atom in HSE06, in our DFT code (1 atoms): 30 s on 8 vCPUs (AMD EPYC).", "the free atom in DD-PBE0, in our DFT code (1 atoms): 27 s on 8 vCPUs (AMD EPYC).", "the guest's own crystal, relaxed in r²SCAN, in our DFT code (2 atoms): 23 s on 8 vCPUs (AMD EPYC).", "the guest's own crystal, relaxed in r²SCAN+rVV10, in our DFT code (2 atoms): 21 s on 8 vCPUs (AMD EPYC).", "the guest's own crystal, relaxed in PBEsol, in our DFT code (2 atoms): 15 s on 8 vCPUs (AMD EPYC)."]}